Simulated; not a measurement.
{"formula": "Ba3Pd2Bi3", "space_group": "Cmcm", "property": "electric field gradients and quadrupole couplings", "method": {"name": "r²SCAN+rVV10", "program": "our DFT code", "known_error": "In our tests on 74 crystals, 83 quadrupole couplings of various elements lay typically 10% from the measured ones, and within 25% four times in five, though small ones can be far off."}, "notes": ["The gradients are for atoms at rest. Vzz is the tensor's principal value of largest size. A coupling is the size of eQVzz/h, for the isotope's tabulated quadrupole moment Q (Stone, IAEA, INDC(NDS)-0833, 2021, and for Bi arXiv:2503.19488). A site's number counts its element's sites in the structure's order. The gradients are calculated with harder PAW data than usual, which can change the gradients at elements other than Bi by about a tenth.", "Spin–orbit coupling is left out, which can move the gradients at and beside Bi. In our tests it moved some heavy elements' by next to nothing, and Bi's in Bi₂Se₃ by over half.", "The gradient at Pd is what is left of large parts that cancel. In our repeats of gradients over 0.3 × 10²¹ V/m² that passed our other checks, our DFT code's and VASP's sizes differed by over a quarter at 3 of 36 sites of Pd and 12 of 55 of Pt."], "caution": "Some of these results are doubtful; see the notes after them.", "structure": {"cell": {"a": 4.961, "b": 12.075, "c": 16.75}, "sites": [["Ba", "4c", 0, 0.1246, 0.25], ["Ba", "8f", 0, 0.4121, 0.1096], ["Pd", "8f", 0, 0.2979, 0.5965], ["Bi", "4c", 0, 0.8204, 0.25], ["Bi", "8f", 0, 0.1293, 0.0342]], "relaxed_in": "r²SCAN+rVV10", "starting_structure": "a calculated one from the Alexandria database"}, "values": {"sites": {"Ba1": {"Vzz_1e21_V_per_m2": -4.2, "asymmetry": 0.04, "isotope": "137Ba", "quadrupole_coupling_size_MHz": 24.0, "highest_NQR_line_MHz": 12.0}, "Ba2": {"Vzz_1e21_V_per_m2": 4.08, "asymmetry": 0.21, "isotope": "137Ba", "quadrupole_coupling_size_MHz": 23.3, "highest_NQR_line_MHz": 11.7}, "Pd": {"Vzz_1e21_V_per_m2": 3.83, "asymmetry": 0.73, "isotope": "105Pd", "quadrupole_coupling_size_MHz": 61.1, "highest_NQR_line_MHz": 16.9}, "Bi1": {"Vzz_1e21_V_per_m2": 33.8, "asymmetry": 0.68, "Vzz_axis": "along c", "isotope": "209Bi", "quadrupole_coupling_size_MHz": 345, "highest_NQR_line_MHz": 55.3}, "Bi2": {"Vzz_1e21_V_per_m2": 67.3, "asymmetry": 0.32, "Vzz_axis": "at 70° to its shortest bond (to Pd)", "isotope": "209Bi", "quadrupole_coupling_size_MHz": 686, "highest_NQR_line_MHz": 113}}}, "ground_state": {"method": "r²SCAN+rVV10", "program": "our DFT code", "energy_above_hull_meV_per_atom": 32, "magnetic_order": "none"}, "notes_on_the_results": {"notes": ["By Löwdin's projections, Bi1's p orbital along the axis of Vzz holds 1.17 electrons, and the two across it 1.29 each on average; Bi2's p orbital along the axis of Vzz holds 0.95 electrons, and the two across it 1.24 each on average. These counts move charge from anions to cations, so they compare only between sites with like neighbours, and to about 0.03 electron. In our tests such counts followed large changes of a gradient, but not always those of about 10%.", "At Ba1, Ba2 and Pd, a coarser mesh of k-points may change the gradient by up to a quarter, or by 0.04 × 10²¹ V/m² where it is small."]}, "run_times": {"this_property": ["Our DFT code, r²SCAN+rVV10 single point with electric field gradients, 2 runs (16 atoms, 800 eV cutoff): 84 s (160 k-points) and 2.2 min (480 k-points) on 16 vCPUs (AMD EPYC).", "Our DFT code, r²SCAN+rVV10 single point (16 atoms, 160 k-points): 33 s on 16 vCPUs (Intel Xeon).", "Together these used 66 vCPU-minutes."]}}